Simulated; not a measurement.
{"formula": "Na2Cr2AsS6", "space_group": "C2/m", "property": "orbital make-up of the electronic states", "method": {"name": "r²SCAN, with Löwdin's projections of the states", "program": "our DFT code", "known_error": "In our tests on 61 crystals, our DFT code and VASP agreed within 0.05 eV on a centre and 1 point on a share nine times in ten, but another choice of orbitals often changes a share by 10 to 60% of itself, and typically moves a centre by 0.1 eV, or by 0.3 for an early metal's d and 0.7 for a metal's p."}, "notes": ["Our DFT code projects the states on free atoms' orbitals, made orthogonal by Löwdin's method, and our own script averages over energy, so counts and shares are approximate.", "A shell's centre is the mean energy of the middle 80% of its filled states, over all its element's atoms, and its marks are the means around their 10% and 90% points. Its count includes its share of the bonds, so a formally empty shell has one too.", "Energies are from the valence-band top, and states are counted down to −17 eV. A shell may have gaps between its marks, so its centre is a mean and needn't be a level. Weight in a distant band can pull a mark far out, and the centre too.", "The shares of the highest filled and the lowest empty state are means over any states that are degenerate with them. Those within 0.3 eV can differ, since a flatter band nearby can outweigh that state.", "The rest of the states lies in shells that aren't named, such as most elements' outer s, or in no orbital, as between the atoms. Most metals' empty p shells aren't projected on, so their neighbours' counts and shares take in part of that weight.", "The remaining notes are on the crystal's structure and ground state.", "r²SCAN can choose the wrong magnetic order, or give one to a crystal that really has none."], "caution": "The crystal's structure or ground state is in some doubt; see the notes after the results.", "structure": {"cell": {"a": 6.125, "b": 10.652, "c": 6.918, "beta": 106.73}, "sites": [["Na", "4g", 0, 0.1641, 0], ["Cr", "4h", 0, 0.3327, 0.5], ["As", "2c", 0, 0, 0.5], ["S", "4i", 0.2758, 0, 0.3022], ["S", "8j", 0.234, 0.1708, 0.6973]], "relaxed_in": "r²SCAN", "starting_structure": "a calculated one from the Alexandria database"}, "values": {"filled_shells": {"Cr 3d": {"electrons_per_atom": 4.7, "centre_eV": -2.29, "lower_mark_eV": -5.5, "upper_mark_eV": -0.9}, "As 4s": {"electrons_per_atom": 1.8, "centre_eV": -10.69, "lower_mark_eV": -15.1, "upper_mark_eV": -1.5}, "As 4p": {"electrons_per_atom": 2.6, "centre_eV": null, "lower_mark_eV": null, "upper_mark_eV": -2.5}, "S 3p": {"electrons_per_atom": 4.7, "centre_eV": -2.95, "lower_mark_eV": -5.2, "upper_mark_eV": -1.1}}, "shares_within_0.3_eV_of_the_valence_band_top_percent": {"S 3p": 66, "As 4s": 18, "Cr 3d": 12, "the rest": 3}, "shares_within_0.3_eV_of_the_conduction_band_bottom_percent": {"S 3p": 62, "Cr 3d": 16, "As 4s": 16, "the rest": 6}, "shares_of_the_highest_filled_state_percent": {"S 3p": 69, "As 4s": 18, "Cr 3d": 10, "the rest": 3}, "shares_of_the_lowest_empty_state_percent": {"S 3p": 61, "Cr 3d": 16, "As 4s": 15, "the rest": 8}, "other_spins_edge_below_the_valence_band_top_eV": 0.58, "other_spins_edge_above_the_conduction_band_bottom_eV": 1.46, "top_and_bottom_have_opposite_spins": true}, "ground_state": {"method": "r²SCAN", "program": "our DFT code", "energy_above_hull_meV_per_atom": 9, "magnetic_order": "ferromagnetic", "kind_of_order_is_decided_in_this_method": false}, "notes_on_the_results": {"notes": ["Part of As 4p lies far down, among the s bands, which pull its lower mark down to −13.1 eV, and can pull its centre too, which comes out at −6.19 eV, so neither is given as a value.", "The remaining notes are on the crystal's structure and ground state.", "The magnetic order is undecided, since the lowest states are too close to rank with confidence.", "Without a U, the gap in r²SCAN of a compound with moments on an open d shell can be several times too narrow."]}, "run_times": {"this_property": ["Our DFT code, r²SCAN single point with density of states (11 atoms, 180 k-points, 1,089-point k-mesh for the density of states, spin-polarised): 37 s on 16 vCPUs (AMD EPYC)."]}}